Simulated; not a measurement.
{"formula": "Sr4Bi2S", "space_group": "Cmce", "property": "refractive index and optical absorption", "method": {"name": "r²SCAN+rVV10 by independent particles, moved to HSE06's gap, without excitons, local fields, phonons or spin–orbit coupling", "program": "dft", "known_error": "In our test on PbTe, whose gap spin–orbit coupling nearly closes, this method falsely made it a solar cell of 28% efficiency."}, "notes": ["If p, d or f levels of Bi form a band edge, spin–orbit coupling mixes them, which can shrink the spread between polarisations.", "The onsets share the error of HSE06's gap. In our tests on 56 compounds of Tl, Pb or Bi, HSE06 without spin–orbit coupling missed the measured gap by 0.5 eV on average, and was usually too wide.", "The remaining notes are on the crystal's structure and ground state.", "The ground state's two gaps alone don't show whether spin–orbit coupling has inverted the bands.", "Without spin–orbit coupling, the gap in r²SCAN+rVV10 of a compound of Pb, Bi or Po can be far wider than the real one, as it is in PbTe and Bi₂Te₃.", "With spin–orbit coupling a gap in r²SCAN+rVV10 is usually too narrow, unless the bands are inverted, so it needn't be nearer the real one than the gap without."], "caution": "Some of these results are doubtful; see the notes after them.", "structure": {"cell": {"a": 7.555, "b": 16.947, "c": 8.195}, "sites": [["Sr", "8e", 0.25, 0.0196, 0.25], ["Sr", "8f", 0, 0.1776, 0.9238], ["Bi", "8f", 0, 0.1327, 0.5249], ["S", "4a", 0, 0, 0]], "relaxed_in": "r²SCAN+rVV10", "starting_structure": "a calculated one from the Alexandria database"}, "values": {"refractive_index_at_long_wavelengths": 2.95, "electronic_permittivity": 8.71, "refractive_index_at_589_nm": 3.59, "refractive_index_at_589_nm_by_polarisation": {"along a": 3.84, "along b": 3.35, "along c": 3.62}, "birefringence_at_long_wavelengths": 0.159, "birefringence_at_589_nm": 0.483, "abbe_number": null, "onset_of_direct_absorption_at_1_per_μm_eV": 1.22, "onset_above_band_gap_eV": 0.17, "onset_of_direct_absorption_at_10_per_μm_eV": 1.83, "direct_absorption_at_589_nm_per_μm": 24, "efficiency_of_an_ideal_solar_cell_0.5_μm_thick_by_direct_absorption_percent": 27.4}, "ground_state": {"method": "r²SCAN+rVV10", "program": "dft", "energy_above_hull_meV_per_atom": 58, "magnetic_order": "none"}, "notes_on_the_results": {"notes": ["Spin–orbit coupling takes much of HSE06's gap, so this spectrum, which lacks it, may be far from the real one.", "Every transition is moved up by 0.06 eV, which makes the least direct gap 1.04 eV, as in HSE06. That is also its band gap.", "The transition across r²SCAN+rVV10's least direct gap, at Γ, is allowed: its Kane energy 2|p|²/m is 1.95 eV, as a mean over polarisations (0.00 along a, 5.9 along b and 0.00 along c). Another strong transition lies only 0.11 eV higher, and isn't counted.", "Some polarisation reaches 1 per μm at 1.09 eV, and at 1.37 eV all of them do, a spread of 0.27 eV. By axis, it is first reached at 1.22 eV along a, 1.09 eV along b and 1.37 eV along c.", "Up to 8 eV, the mean ε₂, smoothed by 0.1 eV, has a peak of 12 at 2.8 eV.", "Light of 589 nm lies above the direct gap, so the index there is the real part of a complex one, which we haven't tested and which can change fast with the wavelength. The mean index doesn't rise from 656 nm to 486, where it is 3.92 and 3.36, so it has no Abbe number.", "Sunlight (AM1.5G) offers 46.0 mA/cm² above the band gap of 1.04 eV, of which a film 500 nm thick on a mirror, with no reflection at its front, absorbs 39.8. With only the radiative loss of a perfect absorber with that gap, a film's efficiency would be 27.4%.", "Spin–orbit coupling, which is left out, narrows the least direct gap by 0.44 eV, and may move the onsets by as much. A solar cell's efficiency could be far from this one.", "Spin–orbit coupling may invert these bands, which would make this spectrum's edge false."]}, "run_times": {"this_property": ["HSE06 single point with band energies (14 atoms, 36 k-points, bands at 4 k-points): 33 s on 32 vCPUs (AMD EPYC).", "r²SCAN+rVV10 single point with independent-particle optics, 2 runs (14 atoms, 90 k-points): 22 s (1 k-point for the optics, 65 empty bands) and 3.8 min (129 empty bands, k·p interpolation between the k-points) on 16 vCPUs (AMD EPYC).", "Together these used 84 vCPU-minutes."]}}